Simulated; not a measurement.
{"formula": "CaCo2P2", "space_group": "I4/mmm", "property": "surface energy and work function", "of": {"face": "(0 0 1)", "terminations": ["Ca, with P at 1.28 Å beneath it as cut", "P, with 2 Co at 1.11 Å beneath it as cut"]}, "method": {"name": "r²SCAN on a slab", "program": "dft", "known_error": "In our r²SCAN tests on four faces of Fe and Ni, work functions were 0.25 to 1.0 eV too low, and Fe's mean surface energy matched measurement; other magnets' are untested."}, "notes": ["Those differ slightly, which adds to the error of any difference between the runs, and can by itself fail a check.", "The slab was started in the crystal's magnetic order, and no other was tried at the face.", "The surface stress is rough: in our test on one face of a metal, it went from 0.8 to 1.9 N/m with the mesh and the thickness.", "The moments are sizes, for each element's outermost atoms, however deep those lie. Each is within a sphere whose radius is about 0.4 of its atom's shortest bond, so a change in that bond at the face changes the value by that alone.", "The cut breaks 27.1 Ca–P (3.00 Å) and 6.8 P–P (2.55 Å) bonds per nm², for the two new faces together.", "The slab's two sides differ, so its energy and stress are their means, and any pair of numbers is in the order of the terminations.", "The slab is bare and stoichiometric. A learned potential (PET-OMat) chose its cut and starting positions, from which r²SCAN relaxed it, with its middle held. A reconstruction may have been missed, and no other thickness was tried.", "The remaining notes are on the crystal's structure and ground state.", "r²SCAN can give a metal moments that are too large, or that the real one lacks, and can choose the wrong order."], "structure": {"cell": {"a": 3.84, "c": 9.527}, "sites": [["Ca", "2a", 0, 0, 0], ["Co", "4d", 0, 0.5, 0.25], ["P", "4e", 0, 0, 0.366]], "relaxed_in": "r²SCAN", "starting_structure": "a calculated one from the Materials Project", "slab": {"atoms": 15, "thickness_A": 14.3, "surface_cell": {"a": 3.84, "b": 3.84, "gamma": 90.0}}}, "values": {"mean_surface_energy_J_per_m2": 1.13, "work_function_eV": [2.82, 5.07], "mean_tensile_surface_stress_averaged_over_directions_N_per_m": 1.6, "outer_atoms_move_out_from_slab_middle_A": [{"Ca": -0.11}, {"P": -0.03}], "moment_within_spheres_of_topmost_atoms_μB": [{"Co": 0.72}, {"Co": 0.62}], "their_moment_within_spheres_in_the_crystal_μB": [{"Co": 0.73}, {"Co": 0.73}]}, "ground_state": {"method": "r²SCAN", "program": "dft", "energy_above_hull_meV_per_atom": 0, "magnetic_order": "ferromagnetic"}, "notes_on_the_results": {"notes": ["Another cut of this face gives 1.07 J/m²."]}, "run_times": {"this_property": ["The learned potential PET-OMat, first guess at the structure, which DFT may not use (5 atoms): 8 s on 4 vCPUs (Intel Xeon).", "The learned potential PET-OMat, screening and relaxations of candidate slabs, 3 runs (at most 96 atoms): from 30 s (1 face) to 2.2 min (12 faces) on 16 vCPUs (AMD EPYC), summing to 3.3 min.", "r²SCAN relaxation in a fixed cell, 4 runs (spin-polarised, cell with vacuum, 4 steps): from 14 s to 46 s (both of those: 15 atoms, 100 k-points) on 16 vCPUs, summing to 2.1 min.", "r²SCAN single point, 4 runs (spin-polarised): from 64 s (15 atoms, 225 k-points, cell with vacuum) to 2.7 min (5 atoms, 4,275 k-points) on 4 vCPUs, summing to 6.2 min.", "r²SCAN single point, 4 runs (spin-polarised): from 21 s (10 atoms, 1,400 k-points) to 2.5 min (30 atoms, 100 k-points, cell with vacuum) on 16 vCPUs, summing to 5.4 min.", "r²SCAN relaxation in a fixed cell (25 atoms, 50 k-points, spin-polarised, cell with vacuum, 5 steps): 11 min on 16 vCPUs (Intel Xeon).", "Together these used 6.1 vCPU-hours.", "These runs were for 4 cuts of its faces together."]}}